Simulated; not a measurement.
{"formula": "CsSbSe2", "space_group": "P2_1/c", "property": "relaxed structure and ground state", "method": {"name": "AM05", "program": "VASP 6.6.1", "in_general": "The crystal is relaxed with density functional theory in VASP, a plane-wave PAW code, using AM05, a GGA functional, with spin. DFT starts from a learned potential's guess (PET-MAD or PET-OMat) where that lies near the starting structure, and from the starting structure too where the guess goes far. A few collinear magnetic orders are tried wherever a moment survives, and the relaxation keeps the starting symmetry unless such an order lowers it. All this is at 0 K, for perfectly ordered crystals, without zero-point energy, spin–orbit coupling, a Hubbard U or long-range dispersion forces. VASP gives the energies, forces and stresses, and our own optimiser moves the atoms and the cell, with the stress corrected for the finite cutoff."}, "structure": {"cell": {"a": 7.848, "b": 10.193, "c": 7.492, "beta": 102.54}, "sites": [["Cs", "4e", 0.1544, 0.5605, 0.2851], ["Sb", "4e", 0.415, 0.1672, 0.3691], ["Se", "4e", 0.1866, 0.2488, 0.5458], ["Se", "4e", 0.3293, 0.5725, 0.7993]], "relaxed_in": "AM05", "starting_structure": "a measured one from the Crystallography Open Database", "before_relaxation": {"space_group": "P2_1/c", "cell": {"a": 15.47, "b": 10.161, "c": 7.422, "beta": 102.07}, "sites": [["Cs", "4e", 0.1638, 0.061, 0.2057], ["Cs", "4e", 0.3268, 0.5705, 0.2808], ["Sb", "4e", 0.0443, 0.6689, 0.1373], ["Sb", "4e", 0.4498, 0.1643, 0.3532], ["Se", "4e", 0.0854, 0.0627, 0.7108], ["Se", "4e", 0.1523, 0.7426, 0.9416], ["Se", "4e", 0.3315, 0.2482, 0.0303], ["Se", "4e", 0.4061, 0.5771, 0.8084]]}}, "values": {"volume_Å3_per_atom": 36.57, "density_g_per_cm3": 4.68, "formation_energy_eV_per_atom": -0.698, "band_gap_eV": 1.16, "least_direct_gap_eV": 1.39, "magnetic_order": "none"}, "measured": ["Measured at an unlisted temperature: a = 15.470 Å, b = 10.161 Å, c = 7.422 Å and β = 77.93° (Doklady Akademii Nauk SSSR 252, 872, 1980; COD 1540205). The relaxed volume is 2.6% larger. The relaxed crystal is more symmetric than the measured one: its cell's shape differs by strains of up to 0.8%, and its atoms are displaced by up to 0.20 Å. The measured crystal has twice as many atoms in its primitive cell."], "notes_on_the_results": {"notes": ["Relaxed CsSbSe₂: space group P2_1/c, 16 atoms in the primitive cell, 36.57 Å³ per atom, 4.68 g/cm³", "The crystal began in space group P2_1/c with 32 atoms in the primitive cell, and ended within 0.03 Å of this higher symmetry.", "Neighbours: Cs has 9 Se at 3.66 to 4.45 Å and 1 Sb at 3.95 Å. Sb has 4 Se at 2.56 to 2.99 Å [SbSe₄, with angles of 88 to 177°]. Se1 has 2 Sb at 2.59 and 2.82 Å (99° apart) and 4 Cs at 3.66 to 3.76 Å. Se2 has 2 Sb at 2.56 and 2.99 Å (92° apart) and 5 Cs at 3.80 to 4.45 Å.", "DFT ends in this structure both from the starting structure and from a learned potential's guess.", "Formation energy: −0.698 eV per atom, from bcc Cs (space group Im-3m), rhombohedral Sb (space group R-3m) and trigonal Se (space group P3_121).", "Magnetism: no moments survive from a start with parallel spins.", "Band gap (AM05): 1.16 eV, indirect, from a point near k = (0.05, 0, 0.38) to the zone-boundary point k = (0.5, 0, 0). The least direct gap is 1.39 eV, at the zone-boundary point k = (0.5, 0, 0). Here k is in the reciprocal axes of the conventional cell."]}, "run_times": {"this_calculation": ["The learned potential PET-MAD, first guess at the structure, which DFT may not use (32 atoms): 12 s on 4 vCPUs (AMD EPYC).", "VASP, AM05 single point, 3 runs (spin-polarised, light settings): from 53 s (16 atoms, 8 k-points) to 5.7 min (32 atoms, 4 k-points) on 32 vCPUs, summing to 11 min.", "The learned potential PET-OMat, finite-difference Hessian to precondition DFT's relaxation, 6 runs: from 11 s to 18 s (both of those: 32 atoms) on 4 vCPUs (AMD EPYC), summing to 79 s.", "VASP, AM05 relaxation, 6 runs: from 1.8 min (16 atoms, 8 k-points, 3 steps) to 26 min (32 atoms, 4 k-points, 6 steps) on 32 vCPUs, summing to 76 min.", "VASP, AM05 single point with band energies (16 atoms, 16 k-points, bands at 114 k-points): 7.6 min on 32 vCPUs (AMD EPYC).", "Together these used 50 vCPU-hours."]}}